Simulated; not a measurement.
{"formula": "NiCuAl", "space_group": "Cmcm", "property": "optical response and colour of a metal", "method": {"name": "r²SCAN", "program": "dft", "known_error": "In our tests on 21 metals, its reflectance near 633 nm missed the measured one by 4 percentage points in the median, but by 19 to 28 in copper, TiN and AuAl₂, and in an earlier test by 38 in VN."}, "notes": ["The spectrum is that of independent particles, without local fields or spin–orbit coupling. The free electrons' damping isn't calculated, but taken as 0.1 eV. The transitions between bands are smeared by 0.1 eV, and their lifetimes, which would smooth peaks and dips, are left out.", "A reflectance is a flat surface's at normal incidence, and the colour is that of its mirror reflection in daylight. They and ε are means over polarisations. The film is free-standing and has that mean ε, and the sunlight is AM1.5G. The sphere is far smaller than the wavelength, and a value for a range is a mean over photon energy. The dip is the lowest clear local minimum from 390 to 750 nm, and its place is only rough.", "r²SCAN puts the filled d bands of Cu too high, so any transitions from them begin too low, in a true metal by some tenths of an eV.", "The lowest plasmon is taken as the first energy at which ε₁ rises through zero with an ε₂ under 2, or under 5 if that zero is sharp. The strongest peak of energy loss can lie far higher. Over 8 eV ε₁ often grazes zero, so the plasmon can be many eV wide, and another zero could have counted. Its energy hasn't been tested against measurement."], "caution": "The crystal's structure or ground state is in some doubt; see the notes after the results.", "values": {"unscreened_plasma_energy_of_free_electrons_eV": 6.2, "least_unscreened_plasma_energy_over_polarisations_eV": 5.01, "polarisation_of_plasmon_and_onset": "along a", "lowest_plasmon_eV": 16.89, "interband_onset_eV": null, "reflectance_percent": {"450 nm": 33, "550 nm": 56, "633 nm": 65, "650 nm": 66}, "permittivity_at_633_nm": {"ε1": -8.3, "ε2": 9.9}, "dip_in_reflectance": {"wavelength_nm": 450, "reflectance_percent": 33}, "interband_ε2": {"0.5 eV": 34, "0.75 eV": 42, "1 eV": 33, "1.25 eV": 23, "1.5 eV": 16, "2 eV": 9.2, "3 eV": 8.9, "5 eV": 10}, "plasmonic_quality_−ε1/ε2_at_633_nm": 0.84, "colour_CIELAB": {"L*": 79, "a*": 2, "b*": 23, "C*": 23}, "sunlight_absorbed_by_an_opaque_piece_percent": 34, "daylight_through_a_10_nm_film_percent": 44, "width_of_hyperbolic_range_eV": 0.0, "absorption_of_a_small_sphere_in_water_um2_per_um3": {"400 to 700 nm": 26, "700 to 1350 nm": 4.1}, "mean_interband_ε2_from_800_to_2500_nm": 30}, "structure": {"cell": {"a": 3.075, "b": 11.824, "c": 3.853}, "sites": [["Ni", "4c", 0, 0.0771, 0.25], ["Cu", "4c", 0, 0.7473, 0.25], ["Al", "4c", 0, 0.4135, 0.25]], "relaxed_in": "r²SCAN", "starting_structure": "a calculated one from the Alexandria database"}, "ground_state": {"method": "r²SCAN", "program": "dft", "energy_above_hull_meV_per_atom": 37, "magnetic_order": "none"}, "notes_on_the_results": {"notes": ["The free electrons' plasma energy is 6.20 eV (7.4 along a, 5.0 along b and 5.9 along c). The plasmon is given for light polarised along a, where the crystal conducts best. That polarisation's ε₁ first rises through zero at 2.68 eV, but with an ε₂ of 7.3 that is too damped to count as a plasmon. The lowest zero that is sharp, or has little loss, is the plasmon at 16.89 eV.", "Up to 8 eV, the mean ε₂ of the transitions between bands has a local peak of 10 at 5.0 eV. For light polarised along a, the ε₂ of the transitions between bands is already over 1 at 0.3 eV, the lowest energy that is looked at, so no onset is given. A clear window, in which it stays under 1 just above the plasmon, is looked for only where the plasmon lies under 5 eV.", "At 633 nm, by axis, ε is −9.8 + 8.1i along a, −9.5 + 8.8i along b and −5.6 + 13i along c. Depending on the polarisation, it reflects 70% along a, 68% along b and 57% along c, a contrast of 13 points.", "Between 0.5 and 5 eV, a small sphere of it in water absorbs with its most prominent peak at 2.45 eV, where its cross-section for each volume is 39 μm² per μm³ and ε is −1.9 + 5.3i for the polarisation that absorbs most. By 5 eV that cross-section has risen further, to 47. The sphere's plasmon needs ε₁ near −3.5 and a small ε₂.", "From 3.27 eV to 3.63 eV, ε₁ is negative for one polarisation and positive for another, and that is the widest of several such stretches. But to count as hyperbolic it has to be larger in size than ε₂ in both, and no such range is 0.05 eV wide. Within that stretch it comes nearest at 3.48 eV, where ε is −0.54 + 8.8i along a, 3.8 + 9.4i along b and 0.33 + 10i along c.", "The remaining notes are on the crystal's structure and ground state.", "The crystal's relaxation moved far from the starting structure."]}, "run_times": {"this_property": ["r²SCAN single point with independent-particle optics (6 atoms, 900 k-points, 450-point k-mesh for the optics, 76 bands, k·p interpolation between the k-points): 65 s on 4 vCPUs (AMD EPYC)."]}}